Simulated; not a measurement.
{"formula": "RbBaCoH6", "space_group": "F-43m", "property": "orbital make-up of the electronic states", "method": {"name": "r²SCAN, with Löwdin's projections of the states", "program": "our DFT code", "known_error": "In our tests on 61 crystals, our DFT code and VASP agreed within 0.05 eV on a centre and 1 point on a share nine times in ten, but another choice of orbitals often changes a share by 10 to 60% of itself, and typically moves a centre by 0.1 eV, or by 0.3 for an early metal's d and 0.7 for a metal's p."}, "notes": ["Our DFT code projects the states on free atoms' orbitals, made orthogonal by Löwdin's method, and our own script averages over energy, so counts and shares are approximate.", "A shell's centre is the mean energy of the middle 80% of its filled states, over all its element's atoms, and its marks are the means around their 10% and 90% points. Its count includes its share of the bonds, so a formally empty shell has one too.", "Energies are from the valence-band top, and states are counted down to −12 eV, or −17 for Rb 4p and Ba 5p. A shell may have gaps between its marks, so its centre is a mean and needn't be a level. Weight in a distant band can pull a mark far out, and the centre too.", "The shares of the highest filled and the lowest empty state are means over any states that are degenerate with them. Those within 0.3 eV can differ, since a flatter band nearby can outweigh that state.", "The rest of the states lies in shells that aren't named, such as most elements' outer s, or in no orbital, as between the atoms. Most metals' empty p shells aren't projected on, so their neighbours' counts and shares take in part of that weight.", "The empty d shell of Ba is projected on for the shares, and not for the counts.", "The d shell of Ba is wide enough to take in part of the neighbours' states, so its weight in the filled states can be too high.", "These states are calculated without spin–orbit coupling, which would split Ba 5p and Rb 4p.", "The remaining notes are on the crystal's structure and ground state.", "The gap in r²SCAN is typically 20 to 30% too narrow, by our tests."], "structure": {"cell": {"a": 7.959}, "sites": [["Rb", "4a", 0, 0, 0], ["Ba", "4b", 0.5, 0.5, 0.5], ["Co", "4c", 0.25, 0.25, 0.25], ["H", "24g", 0.0549, 0.25, 0.25]], "relaxed_in": "r²SCAN", "starting_structure": "a calculated one, made by putting other elements into a structure from the Materials Project or the Crystallography Open Database and relaxing it with the learned potential PET-OMat"}, "values": {"filled_shells": {"Rb 4p": {"electrons_per_atom": 6.0, "centre_eV": -10.14, "lower_mark_eV": -10.2, "upper_mark_eV": -9.9}, "Ba 5p": {"electrons_per_atom": 6.0, "centre_eV": -12.39, "lower_mark_eV": -12.5, "upper_mark_eV": -12.0}, "Co 3d": {"electrons_per_atom": 7.9, "centre_eV": -0.62, "lower_mark_eV": -2.8, "upper_mark_eV": 0.0}, "H 1s": {"electrons_per_atom": 1.4, "centre_eV": -2.36, "lower_mark_eV": -4.7, "upper_mark_eV": -1.6}}, "shares_within_0.3_eV_of_the_valence_band_top_percent": {"Co 3d": 96, "Ba 5d": 1, "H 1s": 1, "the rest": 2}, "shares_within_0.3_eV_of_the_conduction_band_bottom_percent": {"Ba 5d": 40, "Co 3d": 36, "H 1s": 15, "the rest": 9}, "shares_of_the_highest_filled_state_percent": {"Co 3d": 98, "the rest": 2}, "shares_of_the_lowest_empty_state_percent": {"Co 3d": 39, "Ba 5d": 35, "H 1s": 17, "the rest": 9}}, "ground_state": {"method": "r²SCAN", "program": "our DFT code", "energy_above_hull_meV_per_atom": 0, "magnetic_order": "none"}, "notes_on_the_results": {"notes": ["The highest energy at which Rb 4p holds most of the states is −10.08 eV, and the next band begins 4.20 eV above that. The highest energy at which Ba 5p holds most of the states is −12.33 eV, and the next band begins 2.05 eV above that."]}, "run_times": {"this_property": ["Our DFT code, r²SCAN single point with density of states, 2 runs (9 atoms, 6×6×6 k-mesh, 12×12×12 k-mesh for the density of states): 21 to 22 s each on 4 vCPUs (Intel Xeon).", "Of these, the runs added for the analysis of the shells (methods run: r²SCAN) used 84 vCPU-seconds.", "Of these, the runs added for the analysis of the band edges (methods run: r²SCAN) used 88 vCPU-seconds.", "A calculation may also rest on runs that weren't added for it."]}}